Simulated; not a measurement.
{"formula": "CaNi2O4", "space_group": "P-1", "property": "magnetic ordering temperature, exchange couplings and magnons", "method": {"name": "r²SCAN+U (U = 2.4 eV on Ni) fit to collinear orders' energies, with a classical Monte Carlo", "program": "The DFT code and UppASD 6.0.2", "known_error": "On oxides and fluorides with a U it was mostly too low, and came within a quarter of the measured ordering temperature for 7 of 9 in our first test but only 1 of 11 in a second, where it gave 0.1 to 2 times the measured one, and it was far too high for a ferromagnetic iodide."}, "notes": ["The couplings are from the energies of collinear orders, with the relaxed crystal held. 25 runs were made, in cells of up to 28 atoms. The k-meshes have 60 to 150 points.", "The Curie–Weiss temperature is much rougher than an ordering temperature, and can have the wrong sign where couplings compete.", "A coupling's neighbours are the number of such pairs that an atom of its first site has, on average.", "With the same couplings, quantum spins S would have mean-field and Curie–Weiss temperatures (S + 1)/S times as large as these classical ones.", "With a U the couplings and magnons may still be too strong. Classical spins order too low, which can hide that in the temperature.", "The remaining notes are on the crystal's structure and ground state.", "In our tests on oxides, the gap in r²SCAN with a U missed measured ones by 0.5 eV on average, and was about as often too wide as too narrow.", "r²SCAN+U can choose the wrong magnetic order, or give one to a crystal that really has none.", "With a U, an order of the d orbitals can distort a crystal far more than it really does."], "caution": "Some of these results are doubtful; see the notes after them.", "structure": {"cell": {"a": 3.089, "b": 4.858, "c": 5.517, "alpha": 97.78, "beta": 103.22, "gamma": 94.36}, "sites": [["Ca", "1a", 0, 0, 0], ["Ni", "2i", 0.2543, 0.7446, 0.4971], ["O", "2i", 0.1281, 0.3865, 0.3118], ["O", "2i", 0.3793, 0.0999, 0.7013]], "relaxed_in": "r²SCAN+U (U = 2.4 eV on Ni)", "starting_structure": "a calculated one from the Alexandria database"}, "values": {"neel_temperature_K": 14, "mean_field_temperature_K": 35, "curie_weiss_temperature_K": -4.7, "model_keeps_the_order": true, "magnon_bandwidth_meV": 28, "fastest_magnon_speed_km_per_s": 4.6, "mean_spins_with_what_they_induce_μB": {"Ni": 1.0}, "chief_couplings": [{"pair": "Ni–Ni", "distance_Å": 2.76, "neighbours": 1, "spins": "parallel", "J_meV": 2.96}, {"pair": "Ni–Ni", "distance_Å": 2.8, "neighbours": 1, "spins": "parallel", "J_meV": 1.11}, {"pair": "Ni–Ni", "distance_Å": 2.92, "neighbours": 1, "spins": "opposed", "J_meV": -1.53}, {"pair": "Ni–Ni", "distance_Å": 3.04, "neighbours": 1, "spins": "opposed", "J_meV": -0.85}, {"pair": "Ni–Ni", "distance_Å": 3.09, "neighbours": 2, "spins": "opposed", "J_meV": -1.48}, {"pair": "Ni–Ni", "distance_Å": 4.86, "neighbours": 2, "spins": "opposed", "J_meV": 0.08}, {"pair": "Ni–Ni", "distance_Å": 5.56, "neighbours": 2, "spins": "parallel", "J_meV": -0.17}, {"pair": "Ni–Ni", "distance_Å": 5.95, "neighbours": 2, "spins": "parallel", "J_meV": 0.12}]}, "ground_state": {"method": "r²SCAN+U", "program": "dft", "energy_above_hull_meV_per_atom": 52, "magnetic_order": "antiferromagnetic"}, "notes_on_the_results": {"notes": ["They are fitted to E = −Σ J e·e over pairs of unit vectors, so a positive J favours parallel spins. There are 16 couplings, out to 6.0 Å, which take in those of longer bonds. Of the couplings, 8 are too small to tell from none, and taken as none. The fit misses the energies by 0.12 meV per spin, where those energies span 7.1 meV per spin. With only 8 of the couplings it misses by 0.16, so the others may be standing in for something else, and the results are rough.", "All of one atom's couplings add up to: Ni +9.16 meV. In such a sum each counts as positive where it favours this order. In the model, parallel spins lie 5.2 meV per spin above this order, with the structure held.", "In the model this order is stable against every small turn, so no spiral, canting or other order lies lower.", "In one direction its order has next to no stiffness, since its layers or chains are hardly coupled or since couplings cancel, and a lone layer or chain of such spins never quite orders. So the Monte Carlo's figure is only an estimate: the temperature at which the order spreads across the finite sample that was simulated, or across one of its layers. Whether and where the real crystal orders would depend on its anisotropy and on quantum fluctuations, which are left out.", "The magnons are from linear spin-wave theory without anisotropy. The long waves' speed in the slowest direction couldn't be settled.", "The remaining notes are on the crystal's structure and ground state.", "The crystal's relaxation began in space group C2/m with 7 atoms in the primitive cell, and didn't keep that symmetry.", "Another structure of this formula, one from the Materials Project in space group Pnma, lies 42 meV per atom below the crystal."]}, "run_times": {"this_property": ["r²SCAN+U single point, 25 runs (spin-polarised): from 13 s (14 atoms, 150 k-points) to 32 s (28 atoms, 80 k-points) on 16 vCPUs (AMD EPYC), summing to 9.2 min.", "UppASD, classical Heisenberg Monte Carlo temperature scan with the model's ground state and spin waves (4 spins and 24 couplings per cell, supercells of some thousands of spins): 30 s on 16 vCPUs (Intel Xeon).", "Together these used 2.6 vCPU-hours."]}}